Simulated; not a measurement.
{"formula": "Ce2InBr8", "space_group": "C2/m", "property": "magnetic ordering temperature, exchange couplings and magnons", "method": {"name": "r²SCAN+U (U = 1 eV on Ce) fit to collinear orders' energies, with a classical Monte Carlo", "program": "The DFT code and UppASD 6.0.2", "known_error": "Our tests had too few crystals with such spins to give its error."}, "notes": ["These values belong to the calculated collinear order, which may well not be the real one, and another order would have others.", "The couplings are from the energies of collinear orders, with the relaxed crystal held. 19 runs were made, in cells of up to 22 atoms. The k-meshes have 30 to 60 points.", "The Curie–Weiss temperature is much rougher than an ordering temperature, and can have the wrong sign where couplings compete.", "With the same couplings, quantum spins S would have mean-field and Curie–Weiss temperatures (S + 1)/S times as large as these classical ones.", "With a U the couplings and magnons may still be too strong. Classical spins order too low, which can hide that in the temperature.", "The remaining notes are on the crystal's structure and ground state.", "In our tests on UO₂, CeO₂ and CeF₃, the gap in r²SCAN+U was about 1 to 3 eV too narrow (against the measured gaps in Chen and Kaltsoyannis, J. Phys. Chem. C 126, 11426, 2022; Lukens et al., Chemical Science, 2023; and Itoh et al., Journal of Luminescence, 2009).", "r²SCAN+U can choose the wrong magnetic order, or give one to a crystal that really has none."], "caution": "Some of these results are doubtful; see the notes after them.", "values": {"neel_temperature_K": null}, "structure": {"cell": {"a": 12.231, "b": 9.201, "c": 6.958, "beta": 105.36}, "sites": [["Ce", "4i", 0.3187, 0, 0.5481], ["In", "2a", 0, 0, 0], ["Br", "4i", 0.1297, 0, 0.7292], ["Br", "4i", 0.4369, 0, 0.2292], ["Br", "8j", 0.1604, 0.2024, 0.2536]], "relaxed_in": "r²SCAN+U (U = 1 eV on Ce)", "starting_structure": "a calculated one from the Alexandria database"}, "ground_state": {"method": "r²SCAN+U", "program": "dft", "energy_above_hull_meV_per_atom": 105, "magnetic_order": "antiferromagnetic", "kind_of_order_is_decided_in_this_method": false}, "notes_on_the_results": {"notes": ["The fit is too poor for any of the figures below to be given as a value. Such a misfit comes from couplings of more than two spins, from orbitals that are filled differently in different orders, or from longer couplings than could be fitted.", "They are fitted to E = −Σ J e·e over pairs of unit vectors, so a positive J favours parallel spins. There are 10 couplings, out to 9.4 Å, which take in those of longer bonds. Of the couplings, 6 are too small to tell from none, and taken as none. The fit has no separate term for one bond within that reach, at 8.68 Å, so its coupling is either missing or taken in by others. The fit misses the energies by 2.3 meV per spin, where those energies span 33 meV per spin. The spins are Ce 1.5 μB, by the orders' net moments. Spin–orbit coupling is left out, and the functional describes the f moments of Ce badly, so what follows may be far from the truth.", "The chief couplings in meV, each with the first atom's number of such neighbours and how their spins lie: Ce–Ce −4.8 (2 at 4.88 Å, opposed), +3.5 (2 at 6.96 Å, parallel), −1.2 (4 at 9.19 Å, opposed), +18.5 (1 at 9.35 Å, parallel).", "All of one atom's couplings add up to: Ce +40.0 meV. In such a sum each counts as positive where it favours this order. In the model, parallel spins lie 14 meV per spin above this order, with the structure held.", "In the model this order is stable against every small turn, so no spiral, canting or other order lies lower.", "In a classical Monte Carlo (UppASD) it orders at 94 K, against 155 K in mean field. The Curie–Weiss temperature is +43 K for these classical spins.", "Magnons, by UppASD's linear spin-wave theory without anisotropy: their band is 89 meV wide, and long waves travel at 24 km/s in the fastest direction and 9.5 in the slowest.", "The remaining notes are on the crystal's structure and ground state.", "The crystal's relaxation moved far from the starting structure.", "The magnetic order is undecided, since the states that were compared may fill their orbitals differently."]}, "run_times": {"this_property": ["r²SCAN+U single point, 17 runs (22 atoms, spin-polarised): from 48 s (36 k-points) to 5.2 min (30 k-points) on 16 vCPUs, summing to 44 min.", "r²SCAN+U single point, 2 runs (11 atoms, 60 k-points, spin-polarised): 2.8 to 9.2 min each on 4 vCPUs (Intel Xeon).", "UppASD, classical Heisenberg Monte Carlo temperature scan with the model's ground state and spin waves (4 spins and 18 couplings per cell, supercells of some thousands of spins): 24 s on 16 vCPUs (AMD EPYC).", "Together these used 13 vCPU-hours."]}}